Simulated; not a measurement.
{"formula": "Sr(OH)F", "space_group": "Pmn2_1", "property": "effective masses", "method": {"name": "r²SCAN without spin–orbit coupling or phonons, as the bare bands' conductivity masses, averaged over each edge's carriers at 300 K", "program": "The DFT code and BoltzTraP2 26.3.1", "known_error": "We have no test on bands as narrow as its holes', whose masses depend strongly on the functional, and whose real carriers often hop as small polarons, while in our tests the electrons' masses of 12 semiconductors were 8% off HSE06's."}, "notes": ["A carrier's mass is the harmonic mean over directions.", "The distance to the next band is the least at one k-point, among the states within 0.1 eV of the edge.", "Values are capped at 50 mₑ. A heavier mass is only rough, and the interpolation's noise can make it far too light.", "The remaining notes are on the crystal's structure and ground state.", "The gap in r²SCAN is typically 20 to 30% too narrow, by our tests."], "values": {"electron_mass_mₑ": 0.51, "electron_masses_by_direction_mₑ": {"along a": 0.5, "along c": 0.51, "along b": 0.53}, "electron_density_of_states_mass_mₑ": 0.51, "effective_density_of_conduction_states_at_300_K_per_cm3": 9.1e+18, "conduction_bottom_at": "Γ", "distance_to_the_next_conduction_band_eV": 1.97, "hole_mass_mₑ": 13, "hole_masses_by_direction_mₑ": {"along a": 5.8, "along c": 23, "along b": "over 50"}, "hole_density_of_states_mass_mₑ": 19, "effective_density_of_valence_states_at_300_K_per_cm3": 2e+21, "valence_top_at": "Γ", "distance_to_the_next_valence_band_eV": 0.0}, "structure": {"cell": {"a": 3.832, "b": 5.914, "c": 5.142}, "sites": [["Sr", "2a", 0, 0.247, 0], ["O", "2a", 0, 0.8696, 0.2166], ["H", "2a", 0, 0.7764, 0.0614], ["F", "2a", 0, 0.6046, 0.7523]], "relaxed_in": "r²SCAN", "starting_structure": "a calculated one, made by putting other elements into a structure from the Materials Project or the Crystallography Open Database and relaxing it with the learned potential PET-OMat"}, "ground_state": {"method": "r²SCAN", "program": "dft", "energy_above_hull_meV_per_atom": 41, "magnetic_order": "none"}, "notes_on_the_results": {"notes": ["Holes, whose edge lies at Γ: 5.78 mₑ along a, 22.9 along c and 75 along b, with a harmonic mean of 13.0. Their density-of-states mass, with all bands and valleys, is 18.8 mₑ. At the edge's own wavevector, the next band lies 0.15 eV lower. Among the states within 0.1 eV of the edge, that vertical distance falls to zero."]}, "run_times": {"this_property": ["r²SCAN single point with band energies, 4 runs (8 atoms, 72 k-points): from 9 s (bands at 1 k-point) to 47 s (bands at 248 k-points) on 4 vCPUs (Intel Xeon), summing to 88 s.", "r²SCAN single point with band energies, 2 runs (8 atoms, 72 k-points, bands at 320 k-points): 12 to 13 s each on 16 vCPUs (Intel Xeon).", "BoltzTraP2, band interpolation and Boltzmann transport (8 atoms, 5 bands, 388 irreducible k-points): 8 s on 4 vCPUs (AMD EPYC).", "Together these used 13 vCPU-minutes."]}}